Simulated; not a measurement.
{"formula": "ScMgZn4", "space_group": "F-43m", "property": "orbital make-up of the electronic states", "method": {"name": "r²SCAN, with Löwdin's projections of the states", "program": "our DFT code", "known_error": "In our tests on 61 crystals, our DFT code and VASP agreed within 0.05 eV on a centre and 1 point on a share nine times in ten, but another choice of orbitals often changes a share by 10 to 60% of itself, and typically moves a centre by 0.1 eV, or by 0.3 for an early metal's d and 0.7 for a metal's p."}, "notes": ["Our DFT code projects the states on free atoms' orbitals, made orthogonal by Löwdin's method, and our own script averages over energy, so counts and shares are approximate.", "A shell's centre is the mean energy of the middle 80% of its filled states, over all its element's atoms, and its marks are the means around their 10% and 90% points. Its count includes its share of the bonds, so a formally empty shell has one too.", "In our tests against measurement (in arXiv:1505.05245 and arXiv:2007.11150), r²SCAN put the d states of Zn and Cd 1.6 to 3.2 eV too high.", "Energies are from the Fermi level, and states are counted down to −17 eV. A shell may have gaps between its marks, so its centre is a mean and needn't be a level. Weight in a distant band can pull a mark far out, and the centre too.", "Densities of states are of both spins, and are converged to about 5%, except beside narrow peaks and in dips. Those at the Fermi level are averaged over about 0.1 eV, so beside a steep edge they take in its tail.", "The d shell of Sc is wide enough to take in part of the neighbours' states, so its weight in the filled states and at the Fermi level can be too high."], "caution": "Some of these results are doubtful; see the notes after them.", "values": {"filled_shells": {"Sc 3d": {"electrons_per_atom": 2.3, "centre_eV": -1.73, "lower_mark_eV": -5.6, "upper_mark_eV": -0.2}, "Zn 3d": {"electrons_per_atom": 10.0, "centre_eV": -7.75, "lower_mark_eV": -8.3, "upper_mark_eV": -7.3}}, "states_at_the_fermi_level_per_eV_per_atom": 0.33, "mean_states_per_eV_per_atom_in_ranges_from_the_fermi_level": {"−1.5 to 0 eV": 0.36, "−0.3 to 0 eV": 0.38, "0 to 0.3 eV": 0.36, "0 to 1.5 eV": 0.71}, "shares_at_the_fermi_level_percent": {"Sc 3d": 47, "Zn 3d": 2, "the rest": 52}, "states_at_the_fermi_level_per_eV_per_atom_of_its_element": {"Sc 3d": 0.91, "Zn 3d": 0.008}}, "structure": {"cell": {"a": 7.316}, "sites": [["Sc", "4a", 0, 0, 0], ["Mg", "4c", 0.25, 0.25, 0.25], ["Zn", "16e", 0.6259, 0.6259, 0.6259]], "relaxed_in": "r²SCAN", "starting_structure": "a calculated one from the Alexandria database"}, "ground_state": {"method": "r²SCAN", "program": "our DFT code", "energy_above_hull_meV_per_atom": 37, "magnetic_order": "none"}, "notes_on_the_results": {"notes": ["Within 1.5 eV of the Fermi level the density of states, per eV and atom and averaged over about 0.1 eV, is highest (1.19) at +0.90 eV. It stays above half of that from +0.58 to +1.38 eV. Within 1.5 eV of the Fermi level it is lowest (0.20) at −1.35 eV.", "The rest of the states lies in shells that aren't named, such as most elements' outer s, or in no orbital, as between the atoms. At the Fermi level it is so large that the named shells are a poor description. Most metals' empty p shells aren't projected on, so their neighbours' counts and shares take in part of that weight.", "The remaining notes are on the crystal's structure and ground state.", "The crystal lies 37 meV per atom above another structure of this formula, one built by analogy with a form of PrMgZn₄, in space group P6/mmm."]}, "run_times": {"this_property": ["Our DFT code, r²SCAN single point with density of states (6 atoms, 9×9×9 k-mesh, 16×16×16 k-mesh for the density of states): 34 s on 4 vCPUs (Intel Xeon)."]}}